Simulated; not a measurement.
{"material": "ZrNi₂Si₂ on CdSe(0001)", "family": "metallic compounds on III–V and II–VI semiconductors", "design": {"semiconductor": "CdSe", "face": "(0001)", "contact": "ZrNi2Si2"}, "name": "ZrNi₂Si₂ on CdSe(0001)", "semiconductor": "CdSe", "semiconductor_face": "(0001)", "contact": "ZrNi2Si2", "contact_structure": "relaxed from COD 1530965", "contact_space_group": "I4/mmm", "spin": "none, so any magnetic order is left out", "terminating_element": null, "segregated_element": null, "method": "Periodic cells of alternating semiconductor and contact, each with two interfaces and its own orientation of the contact, which takes the strain. The learned potential PET-MAD chose each cell's endings and arrangement. Our DFT code then relaxed all but the semiconductor's middle in r²SCAN (PAW, 480 eV). A barrier joins r²SCAN's Fermi level to the bulk's HSE06 band edges through the electrostatic potential in that middle, with spin–orbit coupling in the valence edge. It is the named face's, and the interface energy is the mean of that face's and the opposite one's. The interface energy is against the bulk semiconductor and the strained contact, whose strain energy is the learned potential's, at the chemical potentials given, which are in the middle of any range that is left free, and against the pure element for any added atoms. That with no reservoir has each cell at the potentials that favour it least, of those that the two crystals allow. A relaxation has settled once its forces are under 0.12 eV/Å and the next step promises under 0.03 eV, or once they are under 0.35 eV/Å and two steps have gained under 0.03 eV.", "check_against_measurements": {"summary": "This method failed its comparison with measurements on such contacts. Against 47 published barriers of cleanly laid contacts on III–V crystals, nearly all pure metals and two on an antimony-covered face, it was 0.30 eV off (root mean square), and 0.19 eV too low on average. The difference between two contacts on one crystal was 0.22 eV off, which is worse than the 0.17 eV of predicting none, though the difference between two semiconductors under one metal did beat that. These compounds, the ordered alloys and interface energies are unchecked. So these values are this method's, and aren't known to be a real contact's.", "properties": {}}, "notes": ["on this polar face the barrier is rough, as the potential's slope in the semiconductor's middle is followed in a straight line to the face", "every interface is clean and at 0 K; the search lets the outer 3 to 4 Å of each crystal mix, which for a reactive metal can take up most or all of the contact, as that may be only 11 Å thick", "the search is short and can miss the lowest arrangement, and the barriers have no image lowering or band bending", "the k-mesh is shifted to leave out the zone's centre, so states at a band's very edge aren't sampled; a negative barrier means that the Fermi level lies in the band, and its size is rough", "VASP supplied the band edges' small steps from the k-mesh to the true extrema, and the spin–orbit shift", "the search could add or remove outer atoms, so the element that meets the contact needn't be the one that usually ends this face", "the comparison with measurements above has no II–VI crystal; in a separate one, electron barriers on ZnS, ZnTe and CdTe were nearly 0.4 eV too low"], "caution": "Some of these results are doubtful; see the notes after them.", "electron_barrier_eV": -0.46, "hole_barrier_eV": 1.87, "hse06_band_gap_eV": 1.41, "interface_energy_J_per_m2": 0.59, "interface_energy_with_no_reservoir_J_per_m2": 2.66, "values_are": "means over the cells", "cells_without_a_result": 0, "barrier_standard_error_eV": 0.07, "barrier_standard_error_is": "from the 0.14 eV by which such a contact's cells usually scatter", "chemical_potentials_against_the_elements_eV": {"Cd": -0.76, "Se": -0.76, "Zr": -1.41, "Ni": -0.71, "Si": -0.71}, "cells": [{"contact_face": "(001)", "contact_strains_percent": [1.4, 0.4], "area_angstrom2": 114.5, "formula": "Cd49Ni48Se58Si48Zr32", "electron_barrier_eV": -0.48, "hole_barrier_eV": 1.89, "interface_energy_J_per_m2": 0.58, "rough_electron_barrier_at_the_opposite_face_eV": -0.25, "k_mesh": [4, 2, 1], "largest_force_eV_per_angstrom": 0.103, "relaxation_settled": true, "thickest_mixed_layer_angstrom": 0.0, "contact_atoms": 128, "contact_atoms_over_3.6_angstrom_from_the_semiconductors": 103, "structure_from_the_learned_potential": {"lattice_angstrom": [[0.0, 7.528, 0.0], [-15.211, -3.764, 0.0], [-0.042, 1.491, 42.712]], "species": ["Ni", "Ni", "Ni", "Ni", "Ni", "Ni", "Ni", "Ni", "Ni", "Ni", "Ni", "Ni", "Ni", "Ni", "Ni", "Ni", "Si", "Si", "Si", "Si", "Si", "Si", "Si", "Si", "Zr", "Zr", "Zr", "Zr", "Zr", "Zr", "Zr", "Zr", "Se", "Se", "Se", "Se", "Se", "Se", "Se", "Se", "Cd", "Cd", "Cd", "Cd", "Cd", "Cd", "Cd", "Se", "Se", "Se", "Se", "Se", "Se", "Se", "Cd", "Cd", "Cd", "Cd", "Cd", "Cd", "Cd", "Se", "Se", "Se", "Se", "Se", "Se", "Se", "Cd", "Cd", "Cd", "Cd", "Cd", "Cd", "Cd", "Se", "Se", "Se", "Se", "Se", "Se", "Se", "Cd", "Cd", "Cd", "Cd", "Cd", "Cd", "Cd", "Se", "Se", "Se", "Se", "Se", "Se", "Se", "Cd", "Cd", "Cd", "Cd", "Cd", "Cd", "Cd", "Se", "Se", "Se", "Se", "Se", "Se", "Se", "Cd", "Cd", "Cd", "Cd", "Cd", "Cd", "Cd", "Se", "Se", "Se", "Se", "Se", "Se", "Se", "Cd", "Cd", "Cd", "Cd", "Cd", "Cd", "Cd", "Se", "Se", "Se", "Se", "Se", "Se", "Se", "Se", "Zr", "Zr", "Zr", "Zr", "Zr", "Zr", "Zr", "Zr", "Si", "Si", "Si", "Si", "Si", "Si", "Si", "Si", "Ni", "Ni", "Ni", "Ni", "Ni", "Ni", "Ni", "Ni", "Ni", "Ni", "Ni", "Ni", "Ni", "Ni", "Ni", "Ni", "Si", "Si", "Si", "Si", "Si", "Si", "Si", "Si", "Zr", "Zr", "Zr", "Zr", "Zr", "Zr", "Zr", "Zr", "Si", "Si", "Si", "Si", "Si", "Si", "Si", "Si", "Ni", "Ni", "Ni", "Ni", "Ni", "Ni", "Ni", "Ni", "Ni", "Ni", "Ni", "Ni", "Ni", "Ni", "Ni", "Ni", "Si", "Si", "Si", "Si", "Si", "Si", "Si", "Si", "Zr", "Zr", "Zr", "Zr", "Zr", "Zr", "Zr", "Zr", "Si", "Si", "Si", "Si", "Si", "Si", "Si", "Si"], "cartesian_positions_angstrom": [[-12.254, -1.09, -17.709], [-12.256, 2.453, -17.696], [-14.256, -3.096, -17.679], [-10.242, 4.441, -17.681], [-4.646, 6.317, -17.624], [-8.434, -1.179, -17.621], [-4.65, 2.561, -17.594], [-2.741, 0.674, -17.6], [-6.543, 0.691, -17.603], [-6.543, 4.43, -17.595], [-0.857, 6.288, -17.594], [-2.742, 4.424, -17.584], [-8.427, 2.554, -17.595], [-0.863, 2.57, -17.579], [-10.308, 0.686, -17.586], [-14.192, 0.674, -17.573], [-12.248, 4.448, -16.778], [-4.651, 0.662, -16.268], [-4.66, 4.454, -16.25], [-8.427, 0.666, -16.246], [-0.845, 0.648, -16.248], [-8.431, 4.479, -16.255], [-0.856, 4.446, -16.202], [-12.238, 0.673, -16.241], [-2.73, 6.323, -15.499], [-14.189, -1.243, -15.504], [-6.536, -1.185, -15.503], [-10.293, 2.613, -15.506], [-10.403, -1.21, -15.492], [-2.823, 2.544, -15.451], [-14.042, 2.558, -15.445], [-6.563, 2.557, -15.393], [-12.273, -3.021, -14.434], [-8.689, 2.642, -13.062], [-4.37, 2.586, -13.052], [-0.01, 2.437, -12.901], [-2.291, 6.338, -12.843], [-6.51, -1.046, -12.82], [-13.332, 2.212, -12.715], [-10.586, -1.073, -12.712], [-6.537, 3.983, -12.004], [-2.141, 3.836, -11.982], [-10.961, 3.794, -11.918], [-4.345, 0.183, -11.893], [-0.083, 7.514, -11.874], [-12.991, -0.24, -11.868], [-8.574, 0.311, -11.808], [-6.516, 3.783, -9.387], [-2.182, 3.761, -9.356], [-10.88, 3.742, -9.321], [-4.341, 0.034, -9.279], [-0.022, -0.007, -9.258], [-13.038, -0.051, -9.253], [-8.665, 0.04, -9.216], [-15.237, -1.261, -8.388], [-10.846, -1.266, -8.395], [-13.059, 2.476, -8.402], [-6.495, -1.252, -8.394], [-8.673, 2.554, -8.384], [-2.188, 6.259, -8.392], [-4.352, 2.539, -8.393], [-15.211, -1.255, -5.757], [-10.865, -1.255, -5.757], [-13.038, 2.509, -5.757], [-6.519, -1.255, -5.757], [-8.692, 2.509, -5.757], [-2.173, 6.273, -5.757], [-4.346, 2.509, -5.757], [-13.038, 0.0, -4.877], [-8.692, 0.0, -4.877], [-10.865, 3.764, -4.877], [-4.346, 0.0, -4.877], [-6.519, 3.764, -4.877], [0.0, 0.0, -4.877], [-2.173, 3.764, -4.877], [-13.038, 0.0, -2.212], [-8.692, 0.0, -2.212], [-10.865, 3.764, -2.212], [-4.346, 0.0, -2.212], [-6.519, 3.764, -2.212], [0.0, 0.0, -2.212], [-2.173, 3.764, -2.212], [-15.211, -1.255, -1.332], [-10.865, -1.255, -1.332], [-13.038, 2.509, -1.332], [-6.519, -1.255, -1.332], [-8.692, 2.509, -1.332], [-2.173, 6.273, -1.332], [-4.346, 2.509, -1.332], [-15.211, -1.255, 1.332], [-10.865, -1.255, 1.332], [-13.038, 2.509, 1.332], [-6.519, -1.255, 1.332], [-8.692, 2.509, 1.332], [-2.173, 6.273, 1.332], [-4.346, 2.509, 1.332], [-13.038, 0.0, 2.212], [-8.692, 0.0, 2.212], [-10.865, 3.764, 2.212], [-4.346, 0.0, 2.212], [-6.519, 3.764, 2.212], [0.0, 0.0, 2.212], [-2.173, 3.764, 2.212], [-13.038, 0.0, 4.877], [-8.692, 0.0, 4.877], [-10.865, 3.764, 4.877], [-4.346, 0.0, 4.877], [-6.519, 3.764, 4.877], [0.0, 0.0, 4.877], [-2.173, 3.764, 4.877], [-15.211, -1.255, 5.757], [-10.865, -1.255, 5.757], [-13.038, 2.509, 5.757], [-6.519, -1.255, 5.757], [-8.692, 2.509, 5.757], [-2.173, 6.273, 5.757], [-4.346, 2.509, 5.757], [-15.246, -1.286, 8.454], [-10.885, -1.239, 8.465], [-12.998, 2.471, 8.459], [-6.518, -1.197, 8.487], [-8.675, 2.468, 8.472], [-2.142, 6.271, 8.457], [-4.372, 2.468, 8.469], [-6.523, 3.804, 9.166], [-10.839, 3.769, 9.188], [-2.204, 3.753, 9.198], [0.042, -0.03, 9.259], [-8.721, -0.014, 9.399], [-13.079, -0.033, 9.288], [-4.308, -0.024, 9.368], [-2.937, 0.295, 11.908], [-14.329, -3.487, 11.928], [-14.059, 0.28, 11.921], [-10.283, 0.302, 11.92], [-6.616, 0.307, 11.957], [-2.714, 4.043, 11.951], [-10.453, 4.043, 11.958], [-6.586, 4.043, 11.957], [-8.493, -1.604, 13.308], [-4.695, 5.924, 13.308], [-12.295, -1.598, 13.317], [-0.885, 2.176, 13.324], [-0.89, 5.933, 13.321], [-12.3, 2.18, 13.326], [-4.693, 2.184, 13.322], [-8.494, 2.185, 13.326], [-2.773, 0.286, 14.342], [-10.406, 0.287, 14.343], [-6.589, 0.287, 14.35], [-14.213, 0.288, 14.368], [-14.182, 4.052, 14.377], [-2.795, 4.051, 14.398], [-10.389, 4.052, 14.406], [-6.592, 4.051, 14.408], [-4.678, 0.285, 15.483], [-8.498, 0.286, 15.482], [-12.306, 0.286, 15.497], [-0.875, 0.286, 15.504], [-0.894, 4.05, 15.519], [-4.69, 4.051, 15.523], [-12.288, 4.052, 15.524], [-8.49, 4.052, 15.524], [-2.789, 5.944, 15.516], [-14.197, -1.593, 15.522], [-14.198, 2.168, 15.522], [-2.787, 2.156, 15.517], [-10.394, -1.581, 15.519], [-10.395, 2.154, 15.52], [-6.59, 5.947, 15.518], [-6.59, 2.154, 15.521], [-12.295, 2.163, 16.764], [-0.889, 5.936, 16.764], [-4.689, 5.942, 16.763], [-8.491, -1.585, 16.763], [-12.294, -1.589, 16.765], [-0.888, 2.165, 16.764], [-4.688, 2.159, 16.762], [-8.491, 2.16, 16.761], [-10.391, 4.051, 17.905], [-14.196, 4.05, 17.908], [-2.789, 0.286, 17.907], [-6.588, 0.287, 17.908], [-10.393, 0.287, 17.909], [-14.2, 0.286, 17.908], [-2.791, 4.05, 17.904], [-6.588, 4.051, 17.902], [-12.296, 2.165, 19.08], [-0.893, 5.929, 19.079], [-4.688, 5.932, 19.079], [-8.488, -1.595, 19.078], [-12.296, -1.596, 19.081], [-0.892, 2.164, 19.08], [-4.687, 2.163, 19.079], [-8.486, 2.165, 19.077], [-10.39, 2.169, 20.288], [-14.201, 2.166, 20.291], [-2.791, 5.93, 20.303], [-6.585, 5.934, 20.3], [-10.39, -1.594, 20.293], [-14.201, -1.597, 20.296], [-2.791, 2.165, 20.305], [-6.585, 2.166, 20.299], [-12.295, 4.049, 20.312], [-0.896, 0.283, 20.314], [-4.686, 0.284, 20.321], [-8.48, 0.286, 20.315], [-12.297, 0.285, 20.316], [-0.896, 4.046, 20.313], [-4.686, 4.048, 20.312], [-8.482, 4.05, 20.308], [-10.384, 4.049, 21.52], [-14.205, 4.046, 21.523], [-2.79, 0.282, 21.544], [-6.583, 0.286, 21.54], [-10.385, 0.289, 21.52], [-14.206, 0.286, 21.527], [-2.792, 4.048, 21.54], [-6.583, 4.05, 21.531], [-8.48, -1.597, 22.704], [-12.296, -1.598, 22.69], [-0.899, 2.166, 22.714], [-4.686, 2.169, 22.724], [-8.474, 2.175, 22.702], [-12.296, 2.171, 22.685], [-0.903, 5.925, 22.709], [-4.687, 5.927, 22.722], [-10.369, 4.033, 23.838], [-14.222, 4.022, 23.838], [-2.787, 0.275, 23.865], [-6.585, 0.284, 23.861], [-10.372, 0.309, 23.836], [-14.227, 0.302, 23.846], [-2.793, 4.044, 23.862], [-6.582, 4.053, 23.851]]}, "structure_relaxed_in_r2scan": {"lattice_angstrom": [[0.0, 7.528, 0.0], [-15.211, -3.764, 0.0], [-0.045, 1.495, 42.735]], "species": ["Ni", "Ni", "Ni", "Ni", "Ni", "Ni", "Ni", "Ni", "Ni", "Ni", "Ni", "Ni", "Ni", "Ni", "Ni", "Ni", "Si", "Si", "Si", "Si", "Si", "Si", "Si", "Si", "Zr", "Zr", "Zr", "Zr", "Zr", "Zr", "Zr", "Zr", "Se", "Se", "Se", "Se", "Se", "Se", "Se", "Se", "Cd", "Cd", "Cd", "Cd", "Cd", "Cd", "Cd", "Se", "Se", "Se", "Se", "Se", "Se", "Se", "Cd", "Cd", "Cd", "Cd", "Cd", "Cd", "Cd", "Se", "Se", "Se", "Se", "Se", "Se", "Se", "Cd", "Cd", "Cd", "Cd", "Cd", "Cd", "Cd", "Se", "Se", "Se", "Se", "Se", "Se", "Se", "Cd", "Cd", "Cd", "Cd", "Cd", "Cd", "Cd", "Se", "Se", "Se", "Se", "Se", "Se", "Se", "Cd", "Cd", "Cd", "Cd", "Cd", "Cd", "Cd", "Se", "Se", "Se", "Se", "Se", "Se", "Se", "Cd", "Cd", "Cd", "Cd", "Cd", "Cd", "Cd", "Se", "Se", "Se", "Se", "Se", "Se", "Se", "Cd", "Cd", "Cd", "Cd", "Cd", "Cd", "Cd", "Se", "Se", "Se", "Se", "Se", "Se", "Se", "Se", "Zr", "Zr", "Zr", "Zr", "Zr", "Zr", "Zr", "Zr", "Si", "Si", "Si", "Si", "Si", "Si", "Si", "Si", "Ni", "Ni", "Ni", "Ni", "Ni", "Ni", "Ni", "Ni", "Ni", "Ni", "Ni", "Ni", "Ni", "Ni", "Ni", "Ni", "Si", "Si", "Si", "Si", "Si", "Si", "Si", "Si", "Zr", "Zr", "Zr", "Zr", "Zr", "Zr", "Zr", "Zr", "Si", "Si", "Si", "Si", "Si", "Si", "Si", "Si", "Ni", "Ni", "Ni", "Ni", "Ni", "Ni", "Ni", "Ni", "Ni", "Ni", "Ni", "Ni", "Ni", "Ni", "Ni", "Ni", "Si", "Si", "Si", "Si", "Si", "Si", "Si", "Si", "Zr", "Zr", "Zr", "Zr", "Zr", "Zr", "Zr", "Zr", "Si", "Si", "Si", "Si", "Si", "Si", "Si", "Si"], "cartesian_positions_angstrom": [[-12.243, -1.077, -17.747], [-12.25, 2.439, -17.739], [-14.266, -3.091, -17.705], [-10.237, 4.44, -17.714], [-4.649, 6.316, -17.641], [-8.436, -1.171, -17.633], [-4.648, 2.557, -17.613], [-2.734, 0.676, -17.628], [-6.55, 0.696, -17.627], [-6.555, 4.429, -17.63], [-0.855, 6.285, -17.603], [-2.742, 4.421, -17.611], [-8.433, 2.549, -17.595], [-0.853, 2.571, -17.593], [-10.303, 0.686, -17.608], [-14.194, 0.676, -17.594], [-12.248, 4.446, -16.824], [-4.648, 0.657, -16.276], [-4.661, 4.453, -16.266], [-8.436, 0.663, -16.222], [-0.855, 0.65, -16.236], [-8.429, 4.478, -16.256], [-0.848, 4.439, -16.192], [-12.241, 0.677, -16.238], [-2.734, 6.31, -15.513], [-14.15, -1.271, -15.547], [-6.539, -1.188, -15.522], [-10.342, 2.633, -15.554], [-10.417, -1.232, -15.523], [-2.807, 2.547, -15.491], [-14.04, 2.584, -15.49], [-6.537, 2.559, -15.443], [-12.257, -3.031, -14.439], [-8.662, 2.66, -13.065], [-4.388, 2.598, -13.044], [-0.024, 2.426, -12.903], [-2.291, 6.33, -12.828], [-6.516, -1.061, -12.816], [-13.323, 2.201, -12.694], [-10.592, -1.056, -12.677], [-6.542, 3.971, -12.001], [-2.144, 3.823, -12.006], [-10.968, 3.8, -11.97], [-4.352, 0.187, -11.93], [-0.07, 7.503, -11.892], [-13.003, -0.242, -11.871], [-8.581, 0.332, -11.826], [-6.514, 3.782, -9.354], [-2.184, 3.76, -9.343], [-10.88, 3.743, -9.317], [-4.34, 0.031, -9.28], [-0.023, -0.008, -9.238], [-13.038, -0.056, -9.22], [-8.658, 0.04, -9.201], [-15.243, -1.262, -8.406], [-10.84, -1.273, -8.419], [-13.053, 2.478, -8.427], [-6.491, -1.25, -8.413], [-8.684, 2.556, -8.404], [-2.19, 6.256, -8.415], [-4.352, 2.534, -8.413], [-15.211, -1.255, -5.757], [-10.865, -1.255, -5.757], [-13.038, 2.509, -5.757], [-6.519, -1.255, -5.757], [-8.692, 2.509, -5.757], [-2.173, 6.273, -5.757], [-4.346, 2.509, -5.757], [-13.038, 0.0, -4.877], [-8.692, 0.0, -4.877], [-10.865, 3.764, -4.877], [-4.346, 0.0, -4.877], [-6.519, 3.764, -4.877], [0.0, 0.0, -4.877], [-2.173, 3.764, -4.877], [-13.038, 0.0, -2.212], [-8.692, 0.0, -2.212], [-10.865, 3.764, -2.212], [-4.346, 0.0, -2.212], [-6.519, 3.764, -2.212], [0.0, 0.0, -2.212], [-2.173, 3.764, -2.212], [-15.211, -1.255, -1.332], [-10.865, -1.255, -1.332], [-13.038, 2.509, -1.332], [-6.519, -1.255, -1.332], [-8.692, 2.509, -1.332], [-2.173, 6.273, -1.332], [-4.346, 2.509, -1.332], [-15.211, -1.255, 1.332], [-10.865, -1.255, 1.332], [-13.038, 2.509, 1.332], [-6.519, -1.255, 1.332], [-8.692, 2.509, 1.332], [-2.173, 6.273, 1.332], [-4.346, 2.509, 1.332], [-13.038, 0.0, 2.212], [-8.692, 0.0, 2.212], [-10.865, 3.764, 2.212], [-4.346, 0.0, 2.212], [-6.519, 3.764, 2.212], [0.0, 0.0, 2.212], [-2.173, 3.764, 2.212], [-13.038, 0.0, 4.877], [-8.692, 0.0, 4.877], [-10.865, 3.764, 4.877], [-4.346, 0.0, 4.877], [-6.519, 3.764, 4.877], [0.0, 0.0, 4.877], [-2.173, 3.764, 4.877], [-15.211, -1.255, 5.757], [-10.865, -1.255, 5.757], [-13.038, 2.509, 5.757], [-6.519, -1.255, 5.757], [-8.692, 2.509, 5.757], [-2.173, 6.273, 5.757], [-4.346, 2.509, 5.757], [-15.229, -1.307, 8.424], [-10.856, -1.263, 8.426], [-13.011, 2.45, 8.428], [-6.524, -1.234, 8.436], [-8.677, 2.428, 8.447], [-2.168, 6.249, 8.423], [-4.366, 2.436, 8.44], [-6.522, 3.765, 9.144], [-10.845, 3.741, 9.171], [-2.189, 3.727, 9.19], [0.01, -0.064, 9.263], [-8.688, -0.058, 9.489], [-13.038, -0.068, 9.301], [-4.348, -0.064, 9.427], [-2.963, 0.281, 11.864], [-14.352, -3.498, 11.89], [-14.023, 0.267, 11.877], [-10.256, 0.298, 11.882], [-6.62, 0.317, 11.913], [-2.694, 4.042, 11.919], [-10.462, 4.052, 11.93], [-6.581, 4.063, 11.934], [-8.495, -1.587, 13.294], [-4.686, 5.94, 13.296], [-12.298, -1.586, 13.311], [-0.862, 2.184, 13.316], [-0.89, 5.946, 13.313], [-12.321, 2.183, 13.318], [-4.673, 2.18, 13.305], [-8.5, 2.179, 13.309], [-2.738, 0.306, 14.347], [-10.433, 0.301, 14.349], [-6.582, 0.297, 14.345], [-14.243, 0.306, 14.382], [-14.16, 4.072, 14.394], [-2.802, 4.064, 14.412], [-10.386, 4.063, 14.418], [-6.588, 4.059, 14.419], [-4.664, 0.294, 15.458], [-8.503, 0.293, 15.452], [-12.329, 0.296, 15.495], [-0.854, 0.297, 15.515], [-0.911, 4.061, 15.534], [-4.693, 4.059, 15.523], [-12.277, 4.06, 15.535], [-8.487, 4.058, 15.514], [-2.79, 5.963, 15.519], [-14.195, -1.572, 15.543], [-14.201, 2.186, 15.539], [-2.784, 2.17, 15.527], [-10.392, -1.566, 15.525], [-10.396, 2.166, 15.524], [-6.588, 5.961, 15.515], [-6.587, 2.159, 15.514], [-12.295, 2.168, 16.754], [-0.894, 5.946, 16.757], [-4.689, 5.952, 16.744], [-8.487, -1.577, 16.742], [-12.29, -1.579, 16.755], [-0.888, 2.173, 16.759], [-4.688, 2.163, 16.744], [-8.488, 2.163, 16.739], [-10.384, 4.055, 17.955], [-14.192, 4.057, 17.96], [-2.788, 0.293, 17.95], [-6.588, 0.292, 17.945], [-10.39, 0.295, 17.947], [-14.207, 0.295, 17.956], [-2.797, 4.058, 17.959], [-6.59, 4.055, 17.95], [-12.295, 2.173, 19.08], [-0.895, 5.936, 19.081], [-4.689, 5.939, 19.072], [-8.483, -1.589, 19.069], [-12.295, -1.588, 19.079], [-0.896, 2.172, 19.084], [-4.688, 2.171, 19.072], [-8.483, 2.173, 19.067], [-10.384, 2.173, 20.282], [-14.202, 2.171, 20.291], [-2.795, 5.934, 20.304], [-6.584, 5.938, 20.293], [-10.386, -1.591, 20.281], [-14.2, -1.591, 20.29], [-2.795, 2.168, 20.305], [-6.584, 2.171, 20.295], [-12.292, 4.056, 20.319], [-0.897, 0.288, 20.321], [-4.686, 0.29, 20.322], [-8.477, 0.292, 20.315], [-12.299, 0.292, 20.321], [-0.903, 4.054, 20.322], [-4.689, 4.054, 20.317], [-8.477, 4.055, 20.313], [-10.38, 4.056, 21.527], [-14.205, 4.054, 21.531], [-2.792, 0.287, 21.558], [-6.582, 0.29, 21.551], [-10.382, 0.29, 21.523], [-14.21, 0.289, 21.536], [-2.798, 4.052, 21.555], [-6.582, 4.054, 21.545], [-8.484, -1.59, 22.703], [-12.293, -1.59, 22.68], [-0.895, 2.169, 22.716], [-4.689, 2.169, 22.73], [-8.474, 2.172, 22.706], [-12.293, 2.174, 22.674], [-0.903, 5.934, 22.721], [-4.688, 5.936, 22.729], [-10.361, 4.032, 23.848], [-14.228, 4.026, 23.853], [-2.787, 0.28, 23.884], [-6.589, 0.291, 23.877], [-10.363, 0.316, 23.842], [-14.225, 0.312, 23.859], [-2.79, 4.048, 23.881], [-6.589, 4.057, 23.866]]}}, {"contact_face": "(001)", "contact_strains_percent": [0.4, -3.4], "area_angstrom2": 81.8, "formula": "Cd35Ni36Se42Si36Zr24", "electron_barrier_eV": -0.48, "hole_barrier_eV": 1.89, "interface_energy_J_per_m2": 0.62, "rough_electron_barrier_at_the_opposite_face_eV": -0.3, "k_mesh": [4, 4, 1], "largest_force_eV_per_angstrom": 0.107, "relaxation_settled": true, "thickest_mixed_layer_angstrom": 0.0, "contact_atoms": 96, "contact_atoms_over_3.6_angstrom_from_the_semiconductors": 77, "structure_from_the_learned_potential": {"lattice_angstrom": [[0.0, 7.528, 0.0], [-10.865, -3.764, 0.0], [4.049, 5.146, 43.227]], "species": ["Ni", "Ni", "Ni", "Ni", "Ni", "Ni", "Ni", "Ni", "Ni", "Ni", "Ni", "Ni", "Si", "Si", "Si", "Si", "Si", "Si", "Zr", "Zr", "Zr", "Zr", "Zr", "Zr", "Se", "Se", "Se", "Se", "Se", "Se", "Cd", "Cd", "Cd", "Cd", "Cd", "Se", "Se", "Se", "Se", "Se", "Cd", "Cd", "Cd", "Cd", "Cd", "Se", "Se", "Se", "Se", "Se", "Cd", "Cd", "Cd", "Cd", "Cd", "Se", "Se", "Se", "Se", "Se", "Cd", "Cd", "Cd", "Cd", "Cd", "Se", "Se", "Se", "Se", "Se", "Cd", "Cd", "Cd", "Cd", "Cd", "Se", "Se", "Se", "Se", "Se", "Cd", "Cd", "Cd", "Cd", "Cd", "Se", "Se", "Se", "Se", "Se", "Cd", "Cd", "Cd", "Cd", "Cd", "Se", "Se", "Se", "Se", "Se", "Se", "Zr", "Zr", "Zr", "Zr", "Zr", "Zr", "Si", "Si", "Si", "Si", "Si", "Si", "Ni", "Ni", "Ni", "Ni", "Ni", "Ni", "Ni", "Ni", "Ni", "Ni", "Ni", "Ni", "Si", "Si", "Si", "Si", "Si", "Si", "Zr", "Zr", "Zr", "Zr", "Zr", "Zr", "Si", "Si", "Si", "Si", "Si", "Si", "Ni", "Ni", "Ni", "Ni", "Ni", "Ni", "Ni", "Ni", "Ni", "Ni", "Ni", "Ni", "Si", "Si", "Si", "Si", "Si", "Si", "Zr", "Zr", "Zr", "Zr", "Zr", "Zr", "Si", "Si", "Si", "Si", "Si", "Si"], "cartesian_positions_angstrom": [[-3.174, 4.487, -17.842], [-7.01, 4.484, -17.837], [-5.095, -1.071, -17.806], [-5.096, 2.522, -17.798], [-10.536, 0.727, -17.761], [-10.525, -3.048, -17.75], [-6.943, 0.727, -17.752], [-3.241, 0.725, -17.739], [-8.738, -1.14, -17.729], [-8.745, 2.592, -17.723], [-1.458, 2.582, -17.709], [-1.448, 6.389, -17.701], [-5.091, 4.49, -16.816], [-8.735, 0.711, -16.33], [-8.728, 4.512, -16.33], [-1.464, 4.469, -16.325], [-5.104, 0.722, -16.339], [-1.444, 0.735, -16.291], [-3.235, 6.351, -15.562], [-10.539, -1.145, -15.53], [-6.959, 2.644, -15.536], [-6.868, -1.157, -15.54], [-3.367, 2.598, -15.501], [-10.473, 2.592, -15.443], [-5.057, 4.56, -14.478], [-8.668, 2.65, -13.088], [-2.088, 6.254, -12.987], [-10.814, -1.102, -12.853], [-6.738, -1.04, -12.742], [-4.117, 2.254, -12.745], [0.008, 0.169, -11.986], [-6.421, 3.843, -11.93], [-2.157, 3.808, -11.892], [-4.323, -0.203, -11.884], [-8.785, 0.299, -11.827], [-10.856, 3.776, -9.369], [-6.508, 3.752, -9.332], [-2.169, 3.774, -9.276], [-4.334, -0.042, -9.27], [-8.709, 0.039, -9.234], [-10.872, -1.258, -8.391], [-6.527, -1.259, -8.398], [-8.699, 2.546, -8.383], [-2.141, 6.277, -8.386], [-4.332, 2.486, -8.404], [-10.865, -1.255, -5.757], [-6.519, -1.255, -5.757], [-8.692, 2.509, -5.757], [-2.173, 6.273, -5.757], [-4.346, 2.509, -5.757], [-8.692, 0.0, -4.877], [-4.346, 0.0, -4.877], [-6.519, 3.764, -4.877], [0.0, 0.0, -4.877], [-2.173, 3.764, -4.877], [-8.692, 0.0, -2.212], [-4.346, 0.0, -2.212], [-6.519, 3.764, -2.212], [0.0, 0.0, -2.212], [-2.173, 3.764, -2.212], [-10.865, -1.255, -1.332], [-6.519, -1.255, -1.332], [-8.692, 2.509, -1.332], [-2.173, 6.273, -1.332], [-4.346, 2.509, -1.332], [-10.865, -1.255, 1.332], [-6.519, -1.255, 1.332], [-8.692, 2.509, 1.332], [-2.173, 6.273, 1.332], [-4.346, 2.509, 1.332], [-8.692, 0.0, 2.212], [-4.346, 0.0, 2.212], [-6.519, 3.764, 2.212], [0.0, 0.0, 2.212], [-2.173, 3.764, 2.212], [-8.692, 0.0, 4.877], [-4.346, 0.0, 4.877], [-6.519, 3.764, 4.877], [0.0, 0.0, 4.877], [-2.173, 3.764, 4.877], [-10.865, -1.255, 5.757], [-6.519, -1.255, 5.757], [-8.692, 2.509, 5.757], [-2.173, 6.273, 5.757], [-4.346, 2.509, 5.757], [-10.896, -1.257, 8.451], [-6.52, -1.186, 8.491], [-8.67, 2.484, 8.457], [-2.146, 6.275, 8.454], [-4.369, 2.481, 8.458], [-6.52, 3.812, 9.184], [-2.208, 3.763, 9.23], [0.032, -0.003, 9.242], [-8.743, -0.006, 9.343], [-4.302, -0.007, 9.354], [-10.19, 3.983, 11.949], [-2.788, 3.984, 11.952], [-10.005, 0.233, 11.945], [-6.49, 3.978, 11.953], [-2.962, 0.234, 11.949], [-6.482, 0.242, 12.02], [-8.304, -1.689, 13.331], [-4.667, 5.837, 13.331], [-1.047, 2.112, 13.337], [-1.054, 5.873, 13.337], [-8.306, 2.144, 13.344], [-4.664, 2.145, 13.345], [-6.483, 0.224, 14.42], [-2.842, 0.224, 14.42], [-10.122, 0.224, 14.424], [-10.093, 3.99, 14.461], [-2.869, 3.99, 14.463], [-6.482, 3.99, 14.47], [-6.482, 2.093, 15.61], [-6.482, -1.645, 15.611], [-10.106, 2.099, 15.62], [-2.857, 2.097, 15.617], [-10.105, -1.65, 15.621], [-2.858, 5.878, 15.62], [-4.662, 0.224, 15.642], [-8.3, 0.224, 15.644], [-1.056, 3.988, 15.689], [-1.04, 0.224, 15.686], [-4.673, 3.988, 15.713], [-8.288, 3.988, 15.714], [-1.049, 5.871, 16.957], [-4.672, 5.883, 16.951], [-8.291, -1.645, 16.952], [-1.049, 2.106, 16.956], [-4.671, 2.093, 16.95], [-8.291, 2.094, 16.95], [-10.099, 3.988, 18.092], [-2.858, 0.225, 18.088], [-6.48, 0.225, 18.086], [-10.104, 0.225, 18.088], [-2.862, 3.988, 18.092], [-6.48, 3.988, 18.09], [-1.048, 5.868, 19.268], [-4.67, 5.87, 19.264], [-8.292, -1.658, 19.264], [-1.048, 2.105, 19.267], [-4.669, 2.103, 19.264], [-8.292, 2.102, 19.263], [-1.046, 0.224, 20.523], [-4.67, 0.223, 20.519], [-8.29, 0.223, 20.519], [-1.046, 3.986, 20.525], [-4.672, 3.987, 20.519], [-8.288, 3.987, 20.518], [-10.101, 2.106, 20.581], [-2.86, 5.87, 20.58], [-6.48, -1.659, 20.579], [-10.101, -1.657, 20.583], [-2.859, 2.106, 20.582], [-6.481, 2.107, 20.578], [-10.098, 3.987, 21.836], [-2.86, 0.223, 21.835], [-6.48, 0.225, 21.835], [-10.098, 0.225, 21.839], [-2.861, 3.989, 21.835], [-6.481, 3.987, 21.841], [-8.284, -1.658, 22.99], [-1.046, 2.107, 23.006], [-4.675, 2.106, 22.99], [-8.281, 2.106, 22.996], [-1.046, 5.871, 23.005], [-4.68, 5.871, 22.994], [-10.074, 3.97, 24.155], [-2.885, 0.209, 24.154], [-6.486, 0.224, 24.159], [-10.067, 0.242, 24.16], [-2.883, 4.002, 24.153], [-6.486, 3.984, 24.169]]}, "structure_relaxed_in_r2scan": {"lattice_angstrom": [[0.0, 7.528, 0.0], [-10.865, -3.764, 0.0], [4.051, 5.152, 43.218]], "species": ["Ni", "Ni", "Ni", "Ni", "Ni", "Ni", "Ni", "Ni", "Ni", "Ni", "Ni", "Ni", "Si", "Si", "Si", "Si", "Si", "Si", "Zr", "Zr", "Zr", "Zr", "Zr", "Zr", "Se", "Se", "Se", "Se", "Se", "Se", "Cd", "Cd", "Cd", "Cd", "Cd", "Se", "Se", "Se", "Se", "Se", "Cd", "Cd", "Cd", "Cd", "Cd", "Se", "Se", "Se", "Se", "Se", "Cd", "Cd", "Cd", "Cd", "Cd", "Se", "Se", "Se", "Se", "Se", "Cd", "Cd", "Cd", "Cd", "Cd", "Se", "Se", "Se", "Se", "Se", "Cd", "Cd", "Cd", "Cd", "Cd", "Se", "Se", "Se", "Se", "Se", "Cd", "Cd", "Cd", "Cd", "Cd", "Se", "Se", "Se", "Se", "Se", "Cd", "Cd", "Cd", "Cd", "Cd", "Se", "Se", "Se", "Se", "Se", "Se", "Zr", "Zr", "Zr", "Zr", "Zr", "Zr", "Si", "Si", "Si", "Si", "Si", "Si", "Ni", "Ni", "Ni", "Ni", "Ni", "Ni", "Ni", "Ni", "Ni", "Ni", "Ni", "Ni", "Si", "Si", "Si", "Si", "Si", "Si", "Zr", "Zr", "Zr", "Zr", "Zr", "Zr", "Si", "Si", "Si", "Si", "Si", "Si", "Ni", "Ni", "Ni", "Ni", "Ni", "Ni", "Ni", "Ni", "Ni", "Ni", "Ni", "Ni", "Si", "Si", "Si", "Si", "Si", "Si", "Zr", "Zr", "Zr", "Zr", "Zr", "Zr", "Si", "Si", "Si", "Si", "Si", "Si"], "cartesian_positions_angstrom": [[-3.165, 4.488, -17.867], [-7.02, 4.478, -17.866], [-5.099, -1.058, -17.82], [-5.096, 2.505, -17.813], [-10.541, 0.73, -17.786], [-10.528, -3.053, -17.775], [-6.949, 0.726, -17.77], [-3.239, 0.724, -17.753], [-8.742, -1.138, -17.737], [-8.748, 2.59, -17.708], [-1.452, 2.578, -17.714], [-1.445, 6.385, -17.698], [-5.095, 4.488, -16.865], [-8.728, 0.703, -16.328], [-8.731, 4.516, -16.34], [-1.459, 4.46, -16.322], [-5.102, 0.719, -16.331], [-1.465, 0.73, -16.289], [-3.267, 6.306, -15.592], [-10.539, -1.16, -15.544], [-6.922, 2.664, -15.586], [-6.855, -1.182, -15.568], [-3.379, 2.632, -15.539], [-10.491, 2.597, -15.484], [-5.083, 4.546, -14.483], [-8.688, 2.669, -13.093], [-2.084, 6.243, -12.982], [-10.794, -1.104, -12.84], [-6.738, -1.023, -12.707], [-4.11, 2.245, -12.717], [-0.003, 0.162, -12.011], [-6.416, 3.848, -11.982], [-2.152, 3.798, -11.917], [-4.325, -0.203, -11.89], [-8.776, 0.328, -11.84], [-10.856, 3.777, -9.357], [-6.506, 3.753, -9.33], [-2.167, 3.775, -9.26], [-4.334, -0.047, -9.236], [-8.714, 0.042, -9.213], [-10.876, -1.259, -8.41], [-6.533, -1.266, -8.42], [-8.693, 2.555, -8.402], [-2.136, 6.276, -8.402], [-4.338, 2.487, -8.428], [-10.865, -1.255, -5.757], [-6.519, -1.255, -5.757], [-8.692, 2.509, -5.757], [-2.173, 6.273, -5.757], [-4.346, 2.509, -5.757], [-8.692, 0.0, -4.877], [-4.346, 0.0, -4.877], [-6.519, 3.764, -4.877], [0.0, 0.0, -4.877], [-2.173, 3.764, -4.877], [-8.692, 0.0, -2.212], [-4.346, 0.0, -2.212], [-6.519, 3.764, -2.212], [0.0, 0.0, -2.212], [-2.173, 3.764, -2.212], [-10.865, -1.255, -1.332], [-6.519, -1.255, -1.332], [-8.692, 2.509, -1.332], [-2.173, 6.273, -1.332], [-4.346, 2.509, -1.332], [-10.865, -1.255, 1.332], [-6.519, -1.255, 1.332], [-8.692, 2.509, 1.332], [-2.173, 6.273, 1.332], [-4.346, 2.509, 1.332], [-8.692, 0.0, 2.212], [-4.346, 0.0, 2.212], [-6.519, 3.764, 2.212], [0.0, 0.0, 2.212], [-2.173, 3.764, 2.212], [-8.692, 0.0, 4.877], [-4.346, 0.0, 4.877], [-6.519, 3.764, 4.877], [0.0, 0.0, 4.877], [-2.173, 3.764, 4.877], [-10.865, -1.255, 5.757], [-6.519, -1.255, 5.757], [-8.692, 2.509, 5.757], [-2.173, 6.273, 5.757], [-4.346, 2.509, 5.757], [-10.868, -1.288, 8.424], [-6.517, -1.225, 8.444], [-8.676, 2.455, 8.436], [-2.17, 6.243, 8.424], [-4.359, 2.448, 8.438], [-6.517, 3.773, 9.153], [-2.178, 3.726, 9.222], [0.004, -0.041, 9.232], [-8.701, -0.042, 9.406], [-4.336, -0.046, 9.429], [-10.169, 3.975, 11.956], [-2.798, 3.974, 11.959], [-9.996, 0.217, 11.883], [-6.482, 3.995, 11.985], [-2.968, 0.214, 11.88], [-6.478, 0.259, 11.961], [-8.313, -1.65, 13.332], [-4.653, 5.88, 13.333], [-1.033, 2.12, 13.337], [-1.06, 5.883, 13.337], [-8.32, 2.113, 13.333], [-4.636, 2.114, 13.33], [-6.482, 0.231, 14.404], [-2.804, 0.241, 14.416], [-10.156, 0.241, 14.422], [-10.08, 4.007, 14.486], [-2.877, 4.004, 14.492], [-6.479, 3.997, 14.484], [-6.481, 2.094, 15.583], [-6.479, -1.629, 15.595], [-10.105, 2.112, 15.617], [-2.855, 2.109, 15.621], [-10.102, -1.629, 15.627], [-2.858, 5.9, 15.622], [-4.651, 0.233, 15.629], [-8.31, 0.233, 15.634], [-1.068, 4.0, 15.718], [-1.025, 0.237, 15.712], [-4.68, 3.998, 15.726], [-8.279, 3.998, 15.725], [-1.047, 5.881, 16.948], [-4.673, 5.894, 16.933], [-8.284, -1.634, 16.935], [-1.047, 2.116, 16.952], [-4.676, 2.098, 16.93], [-8.286, 2.1, 16.93], [-10.096, 3.993, 18.142], [-2.858, 0.231, 18.124], [-6.48, 0.231, 18.113], [-10.101, 0.233, 18.125], [-2.863, 3.998, 18.142], [-6.48, 3.995, 18.134], [-1.046, 5.876, 19.269], [-4.673, 5.881, 19.257], [-8.289, -1.648, 19.26], [-1.046, 2.112, 19.27], [-4.671, 2.108, 19.257], [-8.286, 2.107, 19.255], [-1.045, 0.228, 20.521], [-4.672, 0.23, 20.515], [-8.287, 0.23, 20.515], [-1.046, 3.995, 20.522], [-4.675, 3.995, 20.512], [-8.285, 3.99, 20.512], [-10.095, 2.11, 20.581], [-2.864, 5.875, 20.58], [-6.48, -1.654, 20.582], [-10.096, -1.652, 20.586], [-2.862, 2.11, 20.582], [-6.48, 2.11, 20.581], [-10.097, 3.992, 21.835], [-2.861, 0.229, 21.836], [-6.48, 0.228, 21.842], [-10.096, 0.23, 21.841], [-2.862, 3.991, 21.831], [-6.48, 3.991, 21.844], [-8.284, -1.655, 23.005], [-1.045, 2.111, 23.007], [-4.676, 2.111, 23.006], [-8.282, 2.112, 23.01], [-1.046, 5.874, 23.001], [-4.677, 5.871, 23.006], [-10.072, 3.97, 24.158], [-2.888, 0.206, 24.155], [-6.481, 0.228, 24.16], [-10.066, 0.252, 24.165], [-2.883, 4.01, 24.152], [-6.485, 3.989, 24.168]]}}, {"contact_face": "(001)", "contact_strains_percent": [4.1, -4.2], "area_angstrom2": 98.1, "formula": "Cd42Ni42Se51Si42Zr28", "electron_barrier_eV": -0.43, "hole_barrier_eV": 1.85, "interface_energy_J_per_m2": 0.61, "rough_electron_barrier_at_the_opposite_face_eV": -0.17, "k_mesh": [4, 2, 1], "largest_force_eV_per_angstrom": 0.097, "relaxation_settled": true, "thickest_mixed_layer_angstrom": 0.0, "contact_atoms": 112, "contact_atoms_over_3.6_angstrom_from_the_semiconductors": 89, "structure_from_the_learned_potential": {"lattice_angstrom": [[-8.692, 0.0, 0.0], [2.173, -11.292, 0.0], [0.451, -4.634, 43.135]], "species": ["Ni", "Ni", "Ni", "Ni", "Ni", "Ni", "Ni", "Ni", "Ni", "Ni", "Ni", "Ni", "Ni", "Ni", "Si", "Si", "Si", "Si", "Si", "Si", "Si", "Zr", "Zr", "Zr", "Zr", "Zr", "Zr", "Zr", "Se", "Se", "Se", "Se", "Se", "Se", "Se", "Se", "Cd", "Cd", "Cd", "Cd", "Cd", "Cd", "Se", "Se", "Se", "Se", "Se", "Se", "Cd", "Cd", "Cd", "Cd", "Cd", "Cd", "Se", "Se", "Se", "Se", "Se", "Se", "Cd", "Cd", "Cd", "Cd", "Cd", "Cd", "Se", "Se", "Se", "Se", "Se", "Se", "Cd", "Cd", "Cd", "Cd", "Cd", "Cd", "Se", "Se", "Se", "Se", "Se", "Se", "Cd", "Cd", "Cd", "Cd", "Cd", "Cd", "Se", "Se", "Se", "Se", "Se", "Se", "Cd", "Cd", "Cd", "Cd", "Cd", "Cd", "Se", "Se", "Se", "Se", "Se", "Se", "Cd", "Cd", "Cd", "Cd", "Cd", "Cd", "Se", "Se", "Se", "Se", "Se", "Se", "Se", "Zr", "Zr", "Zr", "Zr", "Zr", "Zr", "Zr", "Si", "Si", "Si", "Si", "Si", "Si", "Si", "Ni", "Ni", "Ni", "Ni", "Ni", "Ni", "Ni", "Ni", "Ni", "Ni", "Ni", "Ni", "Ni", "Ni", "Si", "Si", "Si", "Si", "Si", "Si", "Si", "Zr", "Zr", "Zr", "Zr", "Zr", "Zr", "Zr", "Si", "Si", "Si", "Si", "Si", "Si", "Si", "Ni", "Ni", "Ni", "Ni", "Ni", "Ni", "Ni", "Ni", "Ni", "Ni", "Ni", "Ni", "Ni", "Ni", "Si", "Si", "Si", "Si", "Si", "Si", "Si", "Zr", "Zr", "Zr", "Zr", "Zr", "Zr", "Zr", "Si", "Si", "Si", "Si", "Si", "Si", "Si"], "cartesian_positions_angstrom": [[0.414, -5.796, -17.975], [-5.579, -6.655, -17.896], [-7.643, -3.273, -17.888], [-0.258, -8.306, -17.891], [-3.086, -7.421, -17.881], [-4.728, -4.176, -17.877], [-2.276, -4.943, -17.873], [-0.667, -0.151, -17.811], [-4.087, -1.763, -17.821], [-1.136, -10.648, -17.816], [-3.792, -9.834, -17.82], [-6.742, -0.942, -17.79], [-6.39, -9.046, -17.785], [-1.464, -2.555, -17.784], [-6.554, -4.942, -16.946], [-1.287, -6.633, -16.894], [-5.007, -0.138, -16.467], [0.565, -9.871, -16.426], [0.213, -1.723, -16.396], [-4.668, -8.199, -16.421], [-3.154, -3.376, -16.415], [1.395, -7.446, -15.701], [-5.907, -2.538, -15.669], [-2.07, -8.989, -15.653], [-2.412, -0.982, -15.622], [-0.45, -4.237, -15.635], [-3.96, -5.729, -15.559], [-5.444, -10.603, -15.521], [-6.55, -5.043, -14.608], [-1.389, -6.564, -14.569], [-6.558, -8.725, -13.164], [-6.597, -1.282, -13.163], [-2.282, -1.274, -12.937], [-2.203, -9.042, -12.854], [-4.105, -5.115, -12.72], [-0.034, -4.683, -12.502], [2.05, -11.281, -12.089], [-4.347, -7.68, -12.016], [-0.101, -7.426, -11.951], [-4.509, -0.184, -11.94], [-6.34, -3.766, -11.818], [-2.219, -3.628, -11.65], [-6.504, -11.27, -9.449], [-4.361, -7.567, -9.36], [0.002, -7.539, -9.329], [-4.36, -0.006, -9.318], [-6.461, -3.729, -9.216], [-2.185, -3.713, -9.072], [-6.516, -8.794, -8.406], [0.036, -5.024, -8.417], [-2.189, -8.779, -8.41], [-4.341, -5.09, -8.385], [-6.53, -1.206, -8.388], [-2.154, -1.155, -8.387], [-6.519, -8.782, -5.757], [0.0, -5.018, -5.757], [-2.173, -8.782, -5.757], [-4.346, -5.018, -5.757], [-6.519, -1.255, -5.757], [-2.173, -1.255, -5.757], [-4.346, -7.528, -4.877], [-6.519, -3.764, -4.877], [0.0, -7.528, -4.877], [-2.173, -3.764, -4.877], [-4.346, 0.0, -4.877], [0.0, 0.0, -4.877], [-4.346, -7.528, -2.212], [-6.519, -3.764, -2.212], [0.0, -7.528, -2.212], [-2.173, -3.764, -2.212], [-4.346, 0.0, -2.212], [0.0, 0.0, -2.212], [-6.519, -8.782, -1.332], [0.0, -5.018, -1.332], [-2.173, -8.782, -1.332], [-4.346, -5.018, -1.332], [-6.519, -1.255, -1.332], [-2.173, -1.255, -1.332], [-6.519, -8.782, 1.332], [0.0, -5.018, 1.332], [-2.173, -8.782, 1.332], [-4.346, -5.018, 1.332], [-6.519, -1.255, 1.332], [-2.173, -1.255, 1.332], [-4.346, -7.528, 2.212], [-6.519, -3.764, 2.212], [0.0, -7.528, 2.212], [-2.173, -3.764, 2.212], [-4.346, 0.0, 2.212], [0.0, 0.0, 2.212], [-4.346, -7.528, 4.877], [-6.519, -3.764, 4.877], [0.0, -7.528, 4.877], [-2.173, -3.764, 4.877], [-4.346, 0.0, 4.877], [0.0, 0.0, 4.877], [-6.519, -8.782, 5.757], [0.0, -5.018, 5.757], [-2.173, -8.782, 5.757], [-4.346, -5.018, 5.757], [-6.519, -1.255, 5.757], [-2.173, -1.255, 5.757], [-6.495, -8.828, 8.459], [-0.085, -5.038, 8.495], [-2.16, -8.78, 8.438], [-4.315, -5.012, 8.455], [-6.469, -1.305, 8.449], [-2.178, -1.224, 8.419], [-6.542, -3.835, 9.19], [0.039, -0.066, 9.212], [-4.323, -7.528, 9.226], [0.023, -7.568, 9.253], [-2.207, -3.688, 9.417], [-4.319, 0.004, 9.316], [-2.936, -10.73, 11.855], [-3.24, -2.655, 11.81], [-4.879, -7.409, 11.908], [0.181, -8.769, 11.966], [-1.604, -5.708, 11.998], [-6.869, -4.016, 11.958], [-0.116, -0.689, 11.957], [-2.592, -8.116, 13.281], [-2.852, -0.044, 13.256], [-1.021, -3.189, 13.32], [-4.523, -4.787, 13.324], [-6.435, -1.526, 13.399], [0.766, -6.376, 13.397], [-6.096, -9.6, 13.407], [-3.844, -2.335, 14.339], [-1.918, -5.608, 14.387], [-3.538, -10.409, 14.399], [-0.045, -8.856, 14.42], [-0.347, -0.777, 14.476], [-5.363, -7.182, 14.417], [-7.193, -3.966, 14.476], [-1.783, -9.642, 15.562], [-3.622, -6.405, 15.555], [-2.115, -1.576, 15.574], [-5.479, -3.172, 15.626], [-0.239, -4.794, 15.608], [-2.872, -3.966, 15.549], [-0.988, -7.221, 15.591], [-7.064, -8.013, 15.621], [-4.745, -0.732, 15.617], [-7.364, 0.055, 15.661], [0.873, -10.451, 15.636], [-8.13, -2.375, 15.69], [-6.27, -5.582, 15.663], [-4.431, -8.793, 15.644], [-2.693, -8.015, 16.866], [0.7, -6.399, 16.885], [-4.532, -4.796, 16.874], [-3.022, 0.048, 16.869], [-6.127, -9.618, 16.893], [-1.18, -3.178, 16.875], [-6.41, -1.565, 16.898], [-3.48, -10.426, 18.026], [-0.075, -8.821, 18.023], [-5.345, -7.199, 18.028], [-3.784, -2.37, 18.012], [-0.387, -0.756, 18.036], [-1.93, -5.596, 18.016], [-7.208, -3.982, 18.039], [-2.713, -8.005, 19.191], [0.708, -6.403, 19.206], [-4.559, -4.788, 19.198], [-3.014, 0.046, 19.19], [-6.125, -9.622, 19.206], [-1.159, -3.182, 19.199], [-6.418, -1.566, 19.212], [-4.42, -8.809, 20.435], [-1.01, -7.199, 20.43], [-6.27, -5.596, 20.442], [-4.708, -0.766, 20.436], [0.861, -10.435, 20.434], [-2.859, -3.986, 20.448], [-8.135, -2.378, 20.429], [-1.773, -9.624, 20.437], [-7.047, -8.009, 20.466], [-3.641, -6.398, 20.471], [-2.087, -1.567, 20.459], [-7.362, 0.051, 20.446], [-0.223, -4.789, 20.463], [-5.488, -3.182, 20.467], [-3.477, -10.433, 21.659], [-0.076, -8.814, 21.675], [-5.347, -7.202, 21.723], [-3.785, -2.377, 21.715], [-0.369, -0.762, 21.679], [-1.93, -5.594, 21.711], [-7.202, -3.984, 21.699], [-6.418, -1.57, 22.848], [-3.007, 0.048, 22.843], [-6.128, -9.625, 22.849], [-4.574, -4.789, 22.896], [-1.144, -3.182, 22.862], [-2.722, -8.002, 22.854], [0.701, -6.392, 22.861], [-3.469, -10.437, 23.96], [-0.132, -8.792, 23.988], [-5.364, -7.218, 24.07], [-3.784, -2.367, 24.05], [-0.32, -0.786, 23.996], [-1.925, -5.594, 24.045], [-7.209, -3.983, 24.034]]}, "structure_relaxed_in_r2scan": {"lattice_angstrom": [[-8.692, 0.0, 0.0], [2.173, -11.292, 0.0], [0.469, -4.659, 43.174]], "species": ["Ni", "Ni", "Ni", "Ni", "Ni", "Ni", "Ni", "Ni", "Ni", "Ni", "Ni", "Ni", "Ni", "Ni", "Si", "Si", "Si", "Si", "Si", "Si", "Si", "Zr", "Zr", "Zr", "Zr", "Zr", "Zr", "Zr", "Se", "Se", "Se", "Se", "Se", "Se", "Se", "Se", "Cd", "Cd", "Cd", "Cd", "Cd", "Cd", "Se", "Se", "Se", "Se", "Se", "Se", "Cd", "Cd", "Cd", "Cd", "Cd", "Cd", "Se", "Se", "Se", "Se", "Se", "Se", "Cd", "Cd", "Cd", "Cd", "Cd", "Cd", "Se", "Se", "Se", "Se", "Se", "Se", "Cd", "Cd", "Cd", "Cd", "Cd", "Cd", "Se", "Se", "Se", "Se", "Se", "Se", "Cd", "Cd", "Cd", "Cd", "Cd", "Cd", "Se", "Se", "Se", "Se", "Se", "Se", "Cd", "Cd", "Cd", "Cd", "Cd", "Cd", "Se", "Se", "Se", "Se", "Se", "Se", "Cd", "Cd", "Cd", "Cd", "Cd", "Cd", "Se", "Se", "Se", "Se", "Se", "Se", "Se", "Zr", "Zr", "Zr", "Zr", "Zr", "Zr", "Zr", "Si", "Si", "Si", "Si", "Si", "Si", "Si", "Ni", "Ni", "Ni", "Ni", "Ni", "Ni", "Ni", "Ni", "Ni", "Ni", "Ni", "Ni", "Ni", "Ni", "Si", "Si", "Si", "Si", "Si", "Si", "Si", "Zr", "Zr", "Zr", "Zr", "Zr", "Zr", "Zr", "Si", "Si", "Si", "Si", "Si", "Si", "Si", "Ni", "Ni", "Ni", "Ni", "Ni", "Ni", "Ni", "Ni", "Ni", "Ni", "Ni", "Ni", "Ni", "Ni", "Si", "Si", "Si", "Si", "Si", "Si", "Si", "Zr", "Zr", "Zr", "Zr", "Zr", "Zr", "Zr", "Si", "Si", "Si", "Si", "Si", "Si", "Si"], "cartesian_positions_angstrom": [[0.384, -5.767, -18.036], [-5.579, -6.64, -17.944], [-7.638, -3.254, -17.964], [-0.276, -8.28, -17.959], [-3.121, -7.391, -17.925], [-4.738, -4.157, -17.933], [-2.296, -4.916, -17.924], [-0.68, -0.121, -17.875], [-4.102, -1.734, -17.853], [-1.169, -10.622, -17.848], [-3.813, -9.809, -17.862], [-6.745, -0.918, -17.822], [-6.4, -9.017, -17.805], [-1.49, -2.533, -17.815], [-6.566, -4.933, -16.998], [-1.318, -6.618, -16.955], [-5.03, -0.106, -16.467], [0.542, -9.838, -16.466], [0.207, -1.707, -16.441], [-4.687, -8.176, -16.438], [-3.183, -3.349, -16.439], [1.33, -7.378, -15.774], [-5.921, -2.555, -15.743], [-2.068, -8.949, -15.696], [-2.406, -0.947, -15.661], [-0.441, -4.235, -15.768], [-3.971, -5.715, -15.598], [-5.496, -10.577, -15.595], [-6.586, -5.006, -14.627], [-1.342, -6.536, -14.588], [-6.532, -8.798, -13.197], [-6.572, -1.358, -13.149], [-2.237, -1.318, -12.953], [-2.186, -9.07, -12.85], [-4.092, -5.14, -12.711], [0.044, -4.836, -12.301], [2.097, -11.318, -12.111], [-4.345, -7.71, -12.037], [-0.082, -7.534, -11.965], [-4.483, -0.225, -11.974], [-6.294, -3.79, -11.805], [-2.168, -3.697, -11.676], [-6.494, -11.302, -9.435], [-4.352, -7.588, -9.343], [0.014, -7.58, -9.291], [-4.348, -0.026, -9.32], [-6.437, -3.744, -9.168], [-2.177, -3.727, -9.06], [-6.506, -8.824, -8.42], [0.047, -5.043, -8.464], [-2.179, -8.802, -8.428], [-4.322, -5.109, -8.4], [-6.518, -1.221, -8.401], [-2.147, -1.174, -8.405], [-6.519, -8.782, -5.757], [0.0, -5.018, -5.757], [-2.173, -8.782, -5.757], [-4.346, -5.018, -5.757], [-6.519, -1.255, -5.757], [-2.173, -1.255, -5.757], [-4.346, -7.528, -4.877], [-6.519, -3.764, -4.877], [0.0, -7.528, -4.877], [-2.173, -3.764, -4.877], [-4.346, 0.0, -4.877], [0.0, 0.0, -4.877], [-4.346, -7.528, -2.212], [-6.519, -3.764, -2.212], [0.0, -7.528, -2.212], [-2.173, -3.764, -2.212], [-4.346, 0.0, -2.212], [0.0, 0.0, -2.212], [-6.519, -8.782, -1.332], [0.0, -5.018, -1.332], [-2.173, -8.782, -1.332], [-4.346, -5.018, -1.332], [-6.519, -1.255, -1.332], [-2.173, -1.255, -1.332], [-6.519, -8.782, 1.332], [0.0, -5.018, 1.332], [-2.173, -8.782, 1.332], [-4.346, -5.018, 1.332], [-6.519, -1.255, 1.332], [-2.173, -1.255, 1.332], [-4.346, -7.528, 2.212], [-6.519, -3.764, 2.212], [0.0, -7.528, 2.212], [-2.173, -3.764, 2.212], [-4.346, 0.0, 2.212], [0.0, 0.0, 2.212], [-4.346, -7.528, 4.877], [-6.519, -3.764, 4.877], [0.0, -7.528, 4.877], [-2.173, -3.764, 4.877], [-4.346, 0.0, 4.877], [0.0, 0.0, 4.877], [-6.519, -8.782, 5.757], [0.0, -5.018, 5.757], [-2.173, -8.782, 5.757], [-4.346, -5.018, 5.757], [-6.519, -1.255, 5.757], [-2.173, -1.255, 5.757], [-6.452, -8.802, 8.434], [-0.018, -5.036, 8.459], [-2.065, -8.808, 8.403], [-4.256, -5.021, 8.432], [-6.408, -1.302, 8.44], [-2.09, -1.254, 8.393], [-6.473, -3.838, 9.224], [0.101, -0.036, 9.209], [-4.216, -7.558, 9.221], [0.07, -7.542, 9.33], [-2.129, -3.723, 9.478], [-4.207, -0.03, 9.355], [-2.96, -10.747, 11.806], [-3.249, -2.693, 11.758], [-4.841, -7.45, 11.823], [0.156, -8.766, 11.97], [-1.548, -5.761, 11.965], [-6.996, -3.994, 11.984], [-0.156, -0.673, 11.967], [-2.604, -8.118, 13.245], [-2.934, -0.027, 13.29], [-1.061, -3.198, 13.317], [-4.661, -4.773, 13.378], [-6.484, -1.517, 13.448], [0.726, -6.374, 13.45], [-6.146, -9.577, 13.448], [-3.902, -2.352, 14.304], [-1.962, -5.619, 14.355], [-3.588, -10.41, 14.413], [-0.048, -8.871, 14.465], [-0.356, -0.771, 14.504], [-5.419, -7.154, 14.398], [-7.193, -3.964, 14.582], [-1.819, -9.645, 15.543], [-3.654, -6.407, 15.531], [-2.158, -1.58, 15.524], [-5.464, -3.17, 15.689], [-0.307, -4.783, 15.595], [-2.883, -3.962, 15.506], [-1.018, -7.217, 15.58], [-7.083, -8.009, 15.665], [-4.75, -0.723, 15.608], [-7.392, 0.06, 15.705], [0.858, -10.46, 15.679], [-8.173, -2.367, 15.732], [-6.262, -5.59, 15.747], [-4.464, -8.766, 15.627], [-2.718, -8.011, 16.844], [0.657, -6.381, 16.871], [-4.504, -4.801, 16.874], [-3.044, 0.045, 16.857], [-6.137, -9.607, 16.9], [-1.229, -3.164, 16.868], [-6.421, -1.56, 16.889], [-3.49, -10.421, 18.06], [-0.098, -8.817, 18.054], [-5.353, -7.198, 18.074], [-3.799, -2.364, 18.063], [-0.398, -0.758, 18.077], [-1.94, -5.594, 18.043], [-7.222, -3.979, 18.079], [-2.718, -8.001, 19.184], [0.693, -6.395, 19.208], [-4.556, -4.79, 19.206], [-3.016, 0.05, 19.19], [-6.132, -9.618, 19.22], [-1.168, -3.18, 19.201], [-6.421, -1.564, 19.216], [-4.42, -8.804, 20.432], [-1.023, -7.194, 20.425], [-6.276, -5.593, 20.434], [-4.702, -0.768, 20.43], [0.854, -10.433, 20.444], [-2.858, -3.986, 20.45], [-8.137, -2.379, 20.423], [-1.772, -9.619, 20.434], [-7.05, -8.002, 20.468], [-3.632, -6.398, 20.481], [-2.09, -1.561, 20.469], [-7.366, 0.053, 20.446], [-0.229, -4.782, 20.476], [-5.488, -3.18, 20.472], [-3.475, -10.433, 21.648], [-0.083, -8.801, 21.672], [-5.346, -7.19, 21.718], [-3.784, -2.38, 21.716], [-0.368, -0.766, 21.68], [-1.93, -5.59, 21.724], [-7.203, -3.983, 21.706], [-6.417, -1.567, 22.848], [-3.013, 0.049, 22.833], [-6.13, -9.618, 22.83], [-4.569, -4.785, 22.91], [-1.149, -3.182, 22.881], [-2.726, -8.0, 22.852], [0.704, -6.392, 22.883], [-3.465, -10.436, 23.953], [-0.135, -8.782, 23.99], [-5.346, -7.203, 24.068], [-3.794, -2.372, 24.056], [-0.311, -0.787, 24.006], [-1.928, -5.589, 24.061], [-7.203, -3.98, 24.045]]}}, {"contact_face": "(101)", "contact_strains_percent": [5.0, 0.4], "area_angstrom2": 81.8, "formula": "Cd34Ni33Se41Si32Zr21", "electron_barrier_eV": -0.43, "hole_barrier_eV": 1.85, "interface_energy_J_per_m2": 0.56, "rough_electron_barrier_at_the_opposite_face_eV": 0.69, "depth_of_the_deepest_atom_whose_bonding_differs_from_the_bulks_angstrom": 3.4, "k_mesh": [4, 4, 1], "largest_force_eV_per_angstrom": 0.063, "relaxation_settled": true, "thickest_mixed_layer_angstrom": 0.0, "contact_atoms": 86, "contact_atoms_over_3.6_angstrom_from_the_semiconductors": 62, "structure_from_the_learned_potential": {"lattice_angstrom": [[0.0, 7.528, 0.0], [-10.865, -3.764, 0.0], [0.482, 0.166, 41.667]], "species": ["Ni", "Ni", "Ni", "Ni", "Si", "Si", "Si", "Si", "Si", "Si", "Si", "Si", "Ni", "Ni", "Ni", "Ni", "Zr", "Zr", "Zr", "Zr", "Ni", "Se", "Se", "Se", "Cd", "Se", "Se", "Cd", "Cd", "Cd", "Se", "Se", "Se", "Se", "Se", "Cd", "Cd", "Cd", "Cd", "Cd", "Se", "Se", "Se", "Se", "Se", "Cd", "Cd", "Cd", "Cd", "Cd", "Se", "Se", "Se", "Se", "Se", "Cd", "Cd", "Cd", "Cd", "Cd", "Se", "Se", "Se", "Se", "Se", "Cd", "Cd", "Cd", "Cd", "Cd", "Se", "Se", "Se", "Se", "Se", "Cd", "Cd", "Cd", "Cd", "Cd", "Se", "Se", "Se", "Se", "Se", "Cd", "Cd", "Cd", "Cd", "Cd", "Se", "Se", "Se", "Se", "Se", "Zr", "Se", "Zr", "Zr", "Zr", "Zr", "Ni", "Ni", "Ni", "Ni", "Si", "Si", "Si", "Si", "Si", "Si", "Si", "Si", "Ni", "Ni", "Ni", "Ni", "Zr", "Zr", "Zr", "Zr", "Ni", "Ni", "Ni", "Ni", "Si", "Si", "Si", "Si", "Si", "Si", "Si", "Si", "Ni", "Ni", "Ni", "Ni", "Zr", "Zr", "Zr", "Zr", "Ni", "Ni", "Ni", "Ni", "Si", "Si", "Si", "Si", "Si", "Si", "Si", "Si", "Ni", "Ni", "Ni", "Ni", "Zr", "Zr", "Zr", "Zr"], "cartesian_positions_angstrom": [[-0.439, 1.152, -17.13], [-5.849, 3.045, -17.098], [-0.417, 4.909, -17.103], [-5.834, -0.734, -17.062], [-7.107, 1.161, -16.758], [-1.688, 6.79, -16.712], [-1.69, 3.027, -16.712], [-7.062, 4.928, -16.656], [-9.366, -2.601, -15.892], [-9.326, 1.168, -15.824], [-3.919, -0.734, -15.773], [-3.93, 3.018, -15.789], [-10.527, 3.044, -15.516], [-10.527, -0.721, -15.49], [-5.204, 1.145, -15.417], [-5.105, 4.897, -15.34], [-7.57, -0.689, -14.721], [-7.529, 3.054, -14.709], [-2.032, 4.867, -14.678], [-1.987, 1.164, -14.574], [-4.399, 2.802, -13.585], [-0.539, 6.7, -13.367], [-0.433, 3.069, -13.283], [-6.321, 1.219, -13.208], [-4.323, -1.217, -13.022], [-7.988, -2.556, -12.77], [-3.206, 1.195, -12.275], [-2.823, 3.944, -11.7], [-5.793, 3.922, -11.625], [-10.352, -2.789, -11.574], [-10.873, -3.701, -9.224], [-2.172, 3.761, -9.211], [-8.693, -0.036, -9.588], [-6.47, 3.721, -9.151], [-4.458, -0.113, -9.436], [-10.706, -1.14, -8.39], [-6.625, -1.177, -8.418], [-8.714, 2.338, -8.476], [-2.342, 6.326, -8.426], [-4.317, 2.292, -8.408], [-10.865, -1.255, -5.757], [-6.519, -1.255, -5.757], [-8.692, 2.509, -5.757], [-2.173, 6.273, -5.757], [-4.346, 2.509, -5.757], [-8.692, 0.0, -4.877], [-4.346, 0.0, -4.877], [-6.519, 3.764, -4.877], [0.0, 0.0, -4.877], [-2.173, 3.764, -4.877], [-8.692, 0.0, -2.212], [-4.346, 0.0, -2.212], [-6.519, 3.764, -2.212], [0.0, 0.0, -2.212], [-2.173, 3.764, -2.212], [-10.865, -1.255, -1.332], [-6.519, -1.255, -1.332], [-8.692, 2.509, -1.332], [-2.173, 6.273, -1.332], [-4.346, 2.509, -1.332], [-10.865, -1.255, 1.332], [-6.519, -1.255, 1.332], [-8.692, 2.509, 1.332], [-2.173, 6.273, 1.332], [-4.346, 2.509, 1.332], [-8.692, 0.0, 2.212], [-4.346, 0.0, 2.212], [-6.519, 3.764, 2.212], [0.0, 0.0, 2.212], [-2.173, 3.764, 2.212], [-8.692, 0.0, 4.877], [-4.346, 0.0, 4.877], [-6.519, 3.764, 4.877], [0.0, 0.0, 4.877], [-2.173, 3.764, 4.877], [-10.865, -1.255, 5.757], [-6.519, -1.255, 5.757], [-8.692, 2.509, 5.757], [-2.173, 6.273, 5.757], [-4.346, 2.509, 5.757], [-10.839, -1.407, 8.46], [-6.49, -1.228, 8.488], [-8.752, 2.332, 8.382], [-2.159, 6.372, 8.402], [-4.308, 2.454, 8.522], [-6.589, 3.727, 8.899], [-2.068, 3.81, 9.025], [-4.291, -0.084, 9.537], [-8.744, -0.127, 9.418], [-10.799, 3.61, 9.467], [-7.026, 3.067, 11.509], [-1.992, 4.7, 11.55], [-3.056, 1.216, 12.061], [-10.355, 3.813, 12.103], [-8.642, -0.472, 12.123], [-4.507, 3.422, 12.13], [-5.041, -1.557, 12.1], [-1.662, 6.872, 13.446], [-7.262, -2.418, 13.457], [-7.248, 1.318, 13.56], [-1.608, 3.136, 13.602], [-4.129, 1.371, 14.206], [-9.611, 3.167, 14.295], [-4.238, 5.147, 14.252], [-9.599, -0.58, 14.315], [-5.416, -0.477, 14.711], [-10.796, 1.291, 14.724], [-5.38, 3.211, 14.709], [-10.787, -2.472, 14.767], [-2.218, 5.08, 15.504], [-7.641, 3.211, 15.516], [-2.181, 1.288, 15.559], [-7.622, -0.56, 15.588], [-3.452, -0.555, 15.898], [-3.431, 3.2, 15.911], [-8.861, 1.326, 15.951], [-8.845, -2.443, 15.956], [-5.787, 5.105, 16.831], [-0.355, 6.943, 16.852], [-5.774, 1.346, 16.846], [-0.347, 3.204, 16.867], [-8.191, -0.56, 17.747], [-2.754, 1.31, 17.723], [-8.163, 3.206, 17.711], [-2.741, 5.09, 17.696], [-9.408, -2.453, 18.162], [-3.974, -0.566, 18.134], [-9.408, 1.33, 18.164], [-3.966, 3.212, 18.132], [-0.798, 1.313, 18.938], [-6.218, -0.554, 18.934], [-0.8, 5.08, 18.944], [-6.212, 3.211, 18.932], [-7.448, -2.439, 19.385], [-2.033, -0.568, 19.392], [-7.45, 1.33, 19.384], [-2.035, 3.198, 19.388], [-4.4, 5.088, 20.249], [-9.838, 3.201, 20.254], [-4.399, 1.321, 20.25], [-9.842, -0.562, 20.253], [-6.774, -0.561, 21.123], [-1.361, 1.317, 21.126], [-6.777, 3.212, 21.119], [-1.36, 5.081, 21.132], [-8.014, -2.438, 21.573], [-2.594, -0.562, 21.586], [-8.02, 1.324, 21.57], [-2.593, 3.198, 21.583], [-10.268, -2.446, 22.339], [-4.836, -0.567, 22.377], [-10.272, 1.318, 22.354], [-4.836, 3.211, 22.363], [-6.067, 5.09, 22.814], [-0.634, 6.963, 22.788], [-6.051, 1.322, 22.76], [-0.635, 3.198, 22.788], [-3.04, 5.081, 23.687], [-8.458, 3.207, 23.648], [-3.064, 1.317, 23.708], [-8.46, -0.556, 23.649]]}, "structure_relaxed_in_r2scan": {"lattice_angstrom": [[0.0, 7.528, 0.0], [-10.865, -3.764, 0.0], [0.467, 0.169, 41.676]], "species": ["Ni", "Ni", "Ni", "Ni", "Si", "Si", "Si", "Si", "Si", "Si", "Si", "Si", "Ni", "Ni", "Ni", "Ni", "Zr", "Zr", "Zr", "Zr", "Ni", "Se", "Se", "Se", "Cd", "Se", "Se", "Cd", "Cd", "Cd", "Se", "Se", "Se", "Se", "Se", "Cd", "Cd", "Cd", "Cd", "Cd", "Se", "Se", "Se", "Se", "Se", "Cd", "Cd", "Cd", "Cd", "Cd", "Se", "Se", "Se", "Se", "Se", "Cd", "Cd", "Cd", "Cd", "Cd", "Se", "Se", "Se", "Se", "Se", "Cd", "Cd", "Cd", "Cd", "Cd", "Se", "Se", "Se", "Se", "Se", "Cd", "Cd", "Cd", "Cd", "Cd", "Se", "Se", "Se", "Se", "Se", "Cd", "Cd", "Cd", "Cd", "Cd", "Se", "Se", "Se", "Se", "Se", "Zr", "Se", "Zr", "Zr", "Zr", "Zr", "Ni", "Ni", "Ni", "Ni", "Si", "Si", "Si", "Si", "Si", "Si", "Si", "Si", "Ni", "Ni", "Ni", "Ni", "Zr", "Zr", "Zr", "Zr", "Ni", "Ni", "Ni", "Ni", "Si", "Si", "Si", "Si", "Si", "Si", "Si", "Si", "Ni", "Ni", "Ni", "Ni", "Zr", "Zr", "Zr", "Zr", "Ni", "Ni", "Ni", "Ni", "Si", "Si", "Si", "Si", "Si", "Si", "Si", "Si", "Ni", "Ni", "Ni", "Ni", "Zr", "Zr", "Zr", "Zr"], "cartesian_positions_angstrom": [[-0.446, 1.153, -17.131], [-5.853, 3.052, -17.099], [-0.419, 4.912, -17.097], [-5.84, -0.727, -17.067], [-7.093, 1.166, -16.781], [-1.681, 6.797, -16.722], [-1.679, 3.021, -16.715], [-7.062, 4.941, -16.685], [-9.368, -2.597, -15.901], [-9.312, 1.177, -15.829], [-3.909, -0.737, -15.799], [-3.922, 3.026, -15.79], [-10.518, 3.043, -15.52], [-10.506, -0.71, -15.497], [-5.203, 1.142, -15.438], [-5.112, 4.898, -15.343], [-7.558, -0.698, -14.727], [-7.517, 3.095, -14.725], [-1.987, 4.871, -14.722], [-1.974, 1.175, -14.589], [-4.442, 2.773, -13.581], [-0.532, 6.704, -13.361], [-0.414, 3.06, -13.267], [-6.38, 1.255, -13.21], [-4.332, -1.276, -13.077], [-7.927, -2.533, -12.74], [-3.251, 1.156, -12.304], [-2.795, 3.91, -11.753], [-5.774, 3.852, -11.588], [-10.341, -2.778, -11.596], [-10.878, -3.708, -9.237], [-2.18, 3.764, -9.229], [-8.714, -0.029, -9.577], [-6.491, 3.715, -9.114], [-4.471, -0.106, -9.399], [-10.733, -1.153, -8.396], [-6.645, -1.178, -8.421], [-8.727, 2.344, -8.474], [-2.336, 6.328, -8.436], [-4.311, 2.305, -8.411], [-10.865, -1.255, -5.757], [-6.519, -1.255, -5.757], [-8.692, 2.509, -5.757], [-2.173, 6.273, -5.757], [-4.346, 2.509, -5.757], [-8.692, 0.0, -4.877], [-4.346, 0.0, -4.877], [-6.519, 3.764, -4.877], [0.0, 0.0, -4.877], [-2.173, 3.764, -4.877], [-8.692, 0.0, -2.212], [-4.346, 0.0, -2.212], [-6.519, 3.764, -2.212], [0.0, 0.0, -2.212], [-2.173, 3.764, -2.212], [-10.865, -1.255, -1.332], [-6.519, -1.255, -1.332], [-8.692, 2.509, -1.332], [-2.173, 6.273, -1.332], [-4.346, 2.509, -1.332], [-10.865, -1.255, 1.332], [-6.519, -1.255, 1.332], [-8.692, 2.509, 1.332], [-2.173, 6.273, 1.332], [-4.346, 2.509, 1.332], [-8.692, 0.0, 2.212], [-4.346, 0.0, 2.212], [-6.519, 3.764, 2.212], [0.0, 0.0, 2.212], [-2.173, 3.764, 2.212], [-8.692, 0.0, 4.877], [-4.346, 0.0, 4.877], [-6.519, 3.764, 4.877], [0.0, 0.0, 4.877], [-2.173, 3.764, 4.877], [-10.865, -1.255, 5.757], [-6.519, -1.255, 5.757], [-8.692, 2.509, 5.757], [-2.173, 6.273, 5.757], [-4.346, 2.509, 5.757], [-10.837, -1.388, 8.445], [-6.493, -1.217, 8.46], [-8.754, 2.341, 8.37], [-2.17, 6.378, 8.394], [-4.31, 2.446, 8.491], [-6.587, 3.74, 8.925], [-2.082, 3.808, 9.055], [-4.301, -0.081, 9.576], [-8.737, -0.116, 9.435], [-10.805, 3.635, 9.447], [-6.983, 3.047, 11.512], [-1.961, 4.712, 11.572], [-3.027, 1.236, 12.048], [-10.316, 3.671, 12.079], [-8.625, -0.482, 12.118], [-4.474, 3.451, 12.169], [-5.044, -1.536, 12.075], [-1.65, 6.886, 13.442], [-7.256, -2.427, 13.467], [-7.238, 1.323, 13.579], [-1.578, 3.135, 13.616], [-4.145, 1.37, 14.209], [-9.626, 3.154, 14.302], [-4.211, 5.14, 14.25], [-9.605, -0.582, 14.296], [-5.407, -0.489, 14.719], [-10.785, 1.281, 14.753], [-5.381, 3.212, 14.712], [-10.78, -2.475, 14.741], [-2.199, 5.089, 15.52], [-7.648, 3.22, 15.526], [-2.178, 1.303, 15.57], [-7.626, -0.561, 15.593], [-3.424, -0.543, 15.894], [-3.428, 3.213, 15.898], [-8.846, 1.321, 15.95], [-8.839, -2.43, 15.94], [-5.773, 5.108, 16.824], [-0.345, 6.947, 16.834], [-5.772, 1.347, 16.843], [-0.332, 3.196, 16.857], [-8.198, -0.563, 17.753], [-2.763, 1.305, 17.732], [-8.168, 3.2, 17.713], [-2.754, 5.085, 17.699], [-9.41, -2.459, 18.146], [-3.972, -0.566, 18.124], [-9.41, 1.328, 18.155], [-3.962, 3.205, 18.12], [-0.809, 1.31, 18.945], [-6.22, -0.553, 18.94], [-0.812, 5.084, 18.945], [-6.226, 3.217, 18.934], [-7.456, -2.433, 19.383], [-2.035, -0.573, 19.398], [-7.455, 1.323, 19.38], [-2.034, 3.195, 19.38], [-4.406, 5.088, 20.259], [-9.846, 3.204, 20.256], [-4.401, 1.328, 20.253], [-9.851, -0.561, 20.267], [-6.784, -0.563, 21.128], [-1.367, 1.317, 21.133], [-6.782, 3.213, 21.118], [-1.358, 5.075, 21.135], [-8.011, -2.441, 21.568], [-2.589, -0.566, 21.586], [-8.02, 1.324, 21.562], [-2.593, 3.196, 21.578], [-10.274, -2.44, 22.351], [-4.842, -0.556, 22.384], [-10.272, 1.329, 22.367], [-4.844, 3.216, 22.373], [-6.062, 5.097, 22.806], [-0.637, 6.97, 22.793], [-6.058, 1.33, 22.748], [-0.641, 3.209, 22.795], [-3.054, 5.084, 23.689], [-8.471, 3.215, 23.663], [-3.084, 1.325, 23.723], [-8.493, -0.548, 23.669]]}}], "notes_on_the_results": {"notes": ["in cells 1, 2, 3 and 4 the two interfaces together are rich in the semiconductor's anions, as the search could choose among a face's endings and add atoms; a real contact with fewer to draw on could have another barrier", "at electron barriers under 0.16 eV the Fermi level is inside r²SCAN's own conduction band, whose electrons may hold the barrier up", "the search could add or remove atoms at the chemical potentials given, as if from a reservoir, and the interface energy includes what that gained; had the two crystals been their only source, with pure elements left over, the same cells would give 2.66 J/m², or less if those elements reacted in turn", "the calculated gap is 0.2 to 0.4 eV narrower than the measured one"]}, "run_times": ["structure search with the learned potential PET-MAD, 6 runs (148 to 235 atoms): 691 to 1,280 s each on 16 vCPUs (AMD EPYC).", "r²SCAN relaxation in our DFT code, 2 runs (205 to 235 atoms): 453 to 507 s each on 60 vCPUs (AMD EPYC).", "r²SCAN single point in our DFT code (235 atoms): 2,355 s on 60 vCPUs (AMD EPYC).", "r²SCAN relaxation in our DFT code, 2 runs (161 to 173 atoms): 260 to 327 s each on 16 vCPUs (AMD EPYC).", "r²SCAN single point in our DFT code, 3 runs (161 to 205 atoms): 341 to 359 s each on 60 vCPUs (Intel Xeon)."]}